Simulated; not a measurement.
{"formula": "CoSi2", "space_group": "Fm-3m", "property": "surface energy and work function", "of": {"face": "(1 1 0)", "termination": "half a plane of CoSi2, with CoSi2 at 1.88 Å beneath it as cut"}, "method": {"name": "r²SCAN on a slab", "program": "dft", "known_error": "In our r²SCAN tests, work functions were 0.2 eV too low on average and up to 0.7 (37 faces of 16 crystals), and five elements' mean surface energies within 21% of measurement; compounds' are untested."}, "notes": ["The slab has no spin, so any moment that Co would take up at the face is left out.", "The surface stress is rough: in our test on one face of a metal, it went from 0.8 to 1.9 N/m with the mesh and the thickness.", "The cut leaves half of one plane on each side, and a face that ends in a whole plane can have very different values. The measurements needn't be of this ending.", "The cut breaks 25.0 Si–Si (2.66 Å) and 20.0 Co–Si (2.30 Å) bonds per nm², for the two new faces together.", "The slab is bare and stoichiometric. A learned potential (PET-OMat) chose its cut and starting positions, from which r²SCAN relaxed it. A reconstruction may have been missed, and no other thickness was tried."], "structure": {"cell": {"a": 5.315}, "sites": [["Co", "4a", 0, 0, 0], ["Si", "8c", 0.25, 0.25, 0.25]], "relaxed_in": "r²SCAN", "starting_structure": "a measured one from the Crystallography Open Database", "slab": {"atoms": 48, "thickness_A": 15.0, "surface_cell": {"a": 3.76, "b": 10.63, "gamma": 90.0}}}, "values": {"surface_energy_J_per_m2": 1.96, "work_function_eV": 5.0, "tensile_surface_stress_averaged_over_directions_N_per_m": 1.3, "outer_atoms_move_out_from_slab_middle_A": {"Si": -0.14, "Co": -0.01}}, "measured": ["The measured work function is 4.77 eV, on a bulk sample (quoted by Drummond, 1999).", "A measured value depends on the face, and on how clean and flat the surface was.", "Measured on CoSi2 (Fm-3m): work function 4.4 eV (approximate mid-value of reported values)."], "ground_state": {"method": "r²SCAN", "program": "dft", "energy_above_hull_meV_per_atom": 0, "magnetic_order": "none"}, "notes_on_the_results": {"notes": ["Another cut of this face gives 1.94 J/m²."]}, "run_times": {"this_property": ["The learned potential PET-OMat, first guess at the structure, which DFT may not use (3 atoms): 9 s on 4 vCPUs (AMD EPYC).", "The learned potential PET-OMat, screening and relaxations of candidate slabs, 3 runs (at most 112 atoms): from 29 s (1 face) to 92 s (7 faces) on 16 vCPUs (AMD EPYC), summing to 2.5 min.", "r²SCAN relaxation in a fixed cell, 5 runs (cell with vacuum): from 16 s (15 atoms, 100 k-points, 4 steps) to 5.2 min (48 atoms, 40 k-points, 4 steps) on 16 vCPUs, summing to 10 min.", "r²SCAN single point, 4 runs: from 24 s (15 atoms, 225 k-points, cell with vacuum) to 57 s (6 atoms, 3,025 k-points) on 4 vCPUs (Intel Xeon), summing to 2.6 min.", "r²SCAN single point, 5 runs: from 27 s (24 atoms, 165 k-points, cell with vacuum) to 1.9 min (48 atoms, 90 k-points, cell with vacuum) on 16 vCPUs (Intel Xeon), summing to 4.5 min.", "Together these used 4.8 vCPU-hours.", "These runs were for 5 cuts of its faces together."]}}